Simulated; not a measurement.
{"formula": "La3Pd4", "space_group": "R-3", "property": "surface energy and work function", "of": {"face": "(1 1 -2 0)", "terminations": ["La, with Pd at 0.27 Å beneath it as cut", "2 Pd, with La at 0.88 Å beneath it as cut"]}, "method": {"name": "r²SCAN on a slab", "program": "dft", "known_error": "In our r²SCAN tests, work functions were 0.2 eV too low on average and up to 0.7 (37 faces of 16 crystals), and five elements' mean surface energies within 21% of measurement; compounds' are untested."}, "notes": ["The surface stress is rough: in our test on one face of a metal, it went from 0.8 to 1.9 N/m with the mesh and the thickness.", "The cut breaks 25.5 La–Pd (3.02 to 3.40 Å), 6.4 La–La (3.65 to 3.87 Å) and 2.1 Pd–Pd (2.94 Å) bonds per nm², for the two new faces together.", "The slab's two sides differ, so its energy and stress are their means, and any pair of numbers is in the order of the terminations.", "The slab is bare and stoichiometric. A learned potential (PET-OMat) chose its cut and starting positions, from which r²SCAN relaxed it, with its middle held. A reconstruction may have been missed, and no other thickness was tried."], "structure": {"cell": {"a": 14.001, "c": 5.817}, "sites": [["La", "18f", 0.042, 0.209, 0.2394], ["Pd", "3a", 0, 0, 0], ["Pd", "3b", 0, 0, 0.5], ["Pd", "18f", 0.0523, 0.4441, 0.3863]], "relaxed_in": "r²SCAN", "starting_structure": "a calculated one from the Materials Project", "slab": {"atoms": 28, "thickness_A": 14.0, "surface_cell": {"a": 5.82, "b": 8.31, "gamma": 76.5}}}, "values": {"mean_surface_energy_J_per_m2": 1.02, "work_function_eV": [2.62, 3.69], "mean_tensile_surface_stress_averaged_over_directions_N_per_m": 0.8, "outer_atoms_move_out_from_slab_middle_A": [{"La": -0.19}, {"Pd": -0.23}]}, "ground_state": {"method": "r²SCAN", "program": "dft", "energy_above_hull_meV_per_atom": 8, "magnetic_order": "none"}, "notes_on_the_results": {"notes": ["Another cut of this face gives 0.98 J/m²."]}, "run_times": {"this_property": ["The learned potential PET-OMat, first guess at the structure, which DFT may not use (14 atoms): 8 s on 4 vCPUs (AMD EPYC).", "The learned potential PET-OMat, screening and relaxations of candidate slabs, 3 runs (at most 112 atoms): from 53 s (1 face) to 7.9 min (13 faces) on 16 vCPUs, summing to 11 min.", "r²SCAN relaxation in a fixed cell, 2 runs (cell with vacuum): 7 s (28 atoms, 35 k-points, 5 steps) and 9 s (56 atoms, 14 k-points, 6 steps) on one H100 GPU.", "r²SCAN relaxation in a fixed cell, 4 runs (cell with vacuum): from 86 s (28 atoms, 35 k-points, 5 steps) to 11 min (56 atoms, 15 k-points, 11 steps) on 16 vCPUs (Intel Xeon), summing to 19 min.", "r²SCAN single point, 2 runs: 7 s (14 atoms, 750 k-points) and 8 s (56 atoms, 30 k-points, cell with vacuum) on one H100 GPU.", "r²SCAN single point, 6 runs: from 73 s (28 atoms, 70 k-points, cell with vacuum) to 4.2 min (28 atoms, 364 k-points) on 16 vCPUs, summing to 15 min.", "r²SCAN single point, 2 runs: 3.7 min (28 atoms, 70 k-points, cell with vacuum) and 8.8 min (14 atoms, 700 k-points) on 4 vCPUs (Intel Xeon).", "Together these used 13 vCPU-hours and 31 s of an H100.", "These runs were for 6 cuts of its faces together."]}}